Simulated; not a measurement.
{"formula": "BeSc6Br10", "space_group": "P-1", "property": "refractive index and optical absorption", "method": {"name": "r²SCAN+rVV10 by independent particles, moved to HSE06's gap, without excitons, local fields, phonons or spin–orbit coupling", "program": "dft", "known_error": "We have no test on magnets, and in our tests on 54 other crystals with direct gaps over 1.2 eV, it missed the refractive index measured below the gap by 3% on average."}, "notes": ["The onsets share the error of HSE06's gap. We have no test on such magnets, and in our tests on 44 magnetic insulators of 3d metals HSE06 missed the measured gap by 0.7 eV on average.", "The remaining notes are on the crystal's structure and ground state.", "r²SCAN+rVV10 can choose the wrong magnetic order, or give one to a crystal that really has none."], "caution": "Some of these results are doubtful; see the notes after them.", "structure": {"cell": {"a": 6.702, "b": 8.489, "c": 8.547, "alpha": 107.52, "beta": 96.95, "gamma": 104.79}, "sites": [["Be", "1a", 0, 0, 0], ["Sc", "2i", 0.0303, 0.7044, 0.9117], ["Sc", "2i", 0.1145, 0.04, 0.7499], ["Sc", "2i", 0.3599, 0.1305, 0.174], ["Br", "2i", 0.0889, 0.3696, 0.8192], ["Br", "2i", 0.2071, 0.7357, 0.647], ["Br", "2i", 0.2664, 0.0894, 0.4632], ["Br", "2i", 0.3557, 0.4541, 0.2725], ["Br", "2i", 0.4543, 0.8163, 0.0907]], "relaxed_in": "r²SCAN+rVV10", "starting_structure": "a guess, made by putting other elements into another crystal's structure, and relaxing or resizing it with learned potentials"}, "values": {"refractive_index_at_long_wavelengths": 3.64, "electronic_permittivity": 13.2, "refractive_index_at_589_nm": 1.69, "refractive_index_at_589_nm_by_polarisation": {"at 48° from b": 1.64, "at 40° from c": 1.61, "at 31° from a": 1.88}, "birefringence_at_long_wavelengths": 1.216, "birefringence_at_589_nm": 0.274, "abbe_number": null, "onset_of_direct_absorption_at_1_per_μm_eV": 0.61, "onset_above_band_gap_eV": 0.13, "onset_of_direct_absorption_at_10_per_μm_eV": 0.62, "direct_absorption_at_589_nm_per_μm": 21, "efficiency_of_an_ideal_solar_cell_0.5_μm_thick_by_direct_absorption_percent": 12.9}, "ground_state": {"method": "r²SCAN+rVV10", "program": "dft", "energy_above_hull_meV_per_atom": 8, "magnetic_order": "antiferromagnetic"}, "notes_on_the_results": {"notes": ["Every transition is moved up by 0.40 eV, which makes the least direct gap 0.61 eV, as in HSE06. The band gap in HSE06 is 0.49 eV, and without phonons nothing is absorbed between the two.", "The transition across r²SCAN+rVV10's least direct gap is weak: its Kane energy 2|p|²/m is 0.12 eV, as a mean over polarisations. No transition at that point up to 3.0 eV higher has a mean Kane energy of 1 eV. But absorption is strong just above that gap, so the transition across the least direct gap doesn't describe the edge.", "Up to 8 eV, the mean ε₂, smoothed by 0.1 eV, has peaks of 18 at 0.7 eV, 7.9 at 1.7 eV, 3.6 at 3.0 eV and 4.2 at 3.9 eV.", "Light of 589 nm lies above the direct gap, so the index there is the real part of a complex one, which we haven't tested and which can change fast with the wavelength. The mean index rises by 0.4071 from 656 to 486 nm, for an Abbe number of 1.7, which doesn't count, since the crystal absorbs at or near those wavelengths.", "Sunlight (AM1.5G) offers 66.8 mA/cm² above the band gap of 0.49 eV, of which a film 500 nm thick on a mirror, with no reflection at its front, absorbs 61.7 by direct transitions. With only the radiative loss of a perfect absorber with that gap, a film's efficiency would be 12.9%. That is as uncertain as the absorption near the edge.", "The shift exceeds the gap that it corrects, so the strength of the absorption near the edge is uncertain. Where that absorption is strong, the index is uncertain too, even at long wavelengths. In a magnet one shift for all transitions is crude, and those within an ion's own shell, which colour many such crystals, are missing.", "The remaining notes are on the crystal's structure and ground state.", "In r²SCAN+rVV10, a gap as narrow as this crystal's is often half the real one, or less."]}, "run_times": {"this_property": ["HSE06 single point with band energies, 3 runs (34 atoms, 8 k-points, spin-polarised): from 2.0 min (bands at 8 k-points) to 2.9 min (bands at 15 k-points) on 32 vCPUs (Intel Xeon), summing to 7.2 min.", "r²SCAN+rVV10 single point with independent-particle optics (34 atoms, 120 k-points, 356 bands, k·p interpolation between the k-points, spin-polarised): 6.7 min on 16 vCPUs (AMD EPYC).", "r²SCAN+rVV10 single point with independent-particle optics (34 atoms, 120 k-points, 1 k-point for the optics, 103 empty bands, spin-polarised): 2.8 min on 16 vCPUs (AMD EPYC).", "Together these used 6.4 vCPU-hours."]}}